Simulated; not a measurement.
{"formula": "W2N3", "space_group": "P3_1", "property": "relaxed structure and formation energy", "method": {"name": "r²SCAN", "program": "our DFT code", "known_error": "On compounds other than oxides and halides in our tests, it missed measured formation enthalpies by 0.06 eV per atom and volumes by 1.6% on average. Its competing phases and elements may have used any of our builds. Put on one zero, their energies agreed within 0.13 meV per atom in nine of ten, but about one magnetic run in fifty ended in another state."}, "notes": ["A learned potential took the relaxation's first steps, and DFT finished it. No distortion of lower symmetry was looked for, except any that an order of spins or orbitals brings, so the crystal may be unstable against one.", "The values with spin–orbit coupling rest on a further run, with no atom moved. All the others leave it out. In our tests on six compounds, our DFT code and VASP differed by 0.01 eV per atom on average in the coupling's effect on the formation energy.", "The hull is built from a list of measured and predicted phases of these elements, in the same method. Most of those were relaxed by a learned potential and then loosely by DFT, which in a few left the potential's cell as it was.", "In our tests the cohesive energies of 22 transition metals missed by 0.4 eV per atom on average, and a compound carries its elements' errors in proportion.", "The states at the Fermi level are averaged over about 0.1 eV.", "A label such as W1 counts that element's sites, in the structure's order.", "The formation energy is relative to bcc W and N₂ molecules."], "caution": "Some of these results are doubtful; see the notes after them.", "values": {"formation_energy_eV_per_atom": -0.561, "energy_above_hull_meV_per_atom": 0, "cohesive_energy_eV_per_atom": 6.62, "band_gap_eV": 0.0, "states_at_fermi_level_per_eV_per_atom": 0.03, "unenhanced_sommerfeld_coefficient_mJ_per_K2_per_mol_of_atoms": 0.07, "density_g_per_cm3": 12.51, "volume_Å3_per_atom": 10.87, "magnetic_order": "none", "formation_energy_with_spin_orbit_eV_per_atom": -0.535, "band_gap_with_spin_orbit_eV": 0.0, "states_at_fermi_level_with_spin_orbit_per_eV_per_atom": 0.03, "dimensions_of_bonding": 3, "is_polar": true, "nearest_neighbours_Å": {"W–N": 1.97}, "neighbours": {"W1": "6 N at 2.06 to 2.09 Å and 8 W at 2.72 to 2.91 Å [WN₆ trigonal prism]", "W2 and W4": "6 N at 2.08 to 2.12 Å and 7 W at 2.85 to 2.98 Å [WN₆ trigonal prism]", "W3": "6 N at 1.97 to 2.10 Å and 4 W (1 at 2.72, 1 at 2.90 and 2 at 2.98 Å) [WN₆ octahedron, angles 81 to 95°]", "N1, N2, N3, N4 and N5": "4 W at 2.00 to 2.12 Å", "N6": "4 W (1 at 1.97, 1 at 2.06 and 2 at 2.11 Å)"}, "lowest_mixture_of_other_formulas": [{"formula": "W5N6", "space_group": "P6_3/mcm", "share_of_atoms": 0.88, "formation_energy_eV_per_atom": -0.508, "structure_is_from": "OQMD"}, {"formula": "N2", "space_group": "Pa-3", "share_of_atoms": 0.12, "formation_energy_eV_per_atom": -0.016, "structure_is_from": "the Materials Project"}], "energy_above_that_mixture_meV_per_atom": -112}, "structure": {"cell": {"a": 4.975, "c": 15.215}, "sites": [["W", "3a", 0.1054, 0.5507, 0], ["W", "3a", 0.1082, 0.2198, 0.6747], ["W", "3a", 0.1079, 0.5541, 0.179], ["W", "3a", 0.4431, 0.2259, 0.008], ["N", "3a", 0.105, 0.222, 0.2542], ["N", "3a", 0.1131, 0.5502, 0.5876], ["N", "3a", 0.1113, 0.8732, 0.0885], ["N", "3a", 0.1286, 0.5712, 0.7552], ["N", "3a", 0.446, 0.2116, 0.7558], ["N", "3a", 0.4454, 0.2324, 0.5885]], "relaxed_in": "r²SCAN", "before_relaxation": {"source": "a calculated one from the Open Quantum Materials Database", "space_group": "P3_1", "cell": {"a": 4.997, "c": 15.227}, "sites": [["W", "3a", 0.1058, 0.5513, 0], ["W", "3a", 0.1085, 0.2197, 0.6748], ["W", "3a", 0.1087, 0.5544, 0.1796], ["W", "3a", 0.4434, 0.2261, 0.0082], ["N", "3a", 0.1045, 0.2185, 0.254], ["N", "3a", 0.1096, 0.5499, 0.5873], ["N", "3a", 0.1116, 0.8745, 0.0892], ["N", "3a", 0.1277, 0.5699, 0.7559], ["N", "3a", 0.4461, 0.2126, 0.7565], ["N", "3a", 0.4456, 0.2298, 0.5882]]}}, "notes_on_the_results": {"notes": ["Through its 6 N, W1 shares a face with 1 W, edges with 7 W, and a corner with 1 W (W–N–W 179°). Through their 6 N, W2 and W4 each share edges with 7 W, and corners with 4 W (W–N–W 134 to 176°). Through its 6 N, W3 shares a face with 1 W, edges with 3 W, and corners with 9 W (W–N–W 134 to 179°).", "Another structure of this formula, one from the Materials Project in space group Cm, lies 1 meV per atom below the crystal, which counts as a tie, and has nearly the same volume.", "No lower state came from starting with parallel spins.", "It has no gap, as the valence and conduction bands overlap, by at least 0.25 eV.", "With spin–orbit coupling it has no gap, as the valence and conduction bands overlap by at least 0.13 eV. Without it there is none, as they overlap by at least 0.25 eV. The two overlaps come from different k-points, so a change in them needn't all be the coupling's.", "Its bands, in r²SCAN, touch or overlap only slightly, and that functional can close a real gap."]}, "run_times": {"relaxation_and_ground_state": ["The learned potential PET-MAD, first guess at the structure, which DFT may not use (30 atoms): 11 s on 4 vCPUs (Intel Xeon).", "Our DFT code, r²SCAN single point, 5 runs (30 atoms): from 9 s (96 k-points, light settings) to 22 s (324 k-points) on 16 vCPUs (AMD EPYC), summing to 73 s.", "Our DFT code, r²SCAN relaxation (30 atoms, 144 k-points, 6 steps): 26 s on 16 vCPUs (AMD EPYC).", "Our DFT code, r²SCAN single point with band energies, 2 runs (30 atoms, 147 k-points): 16 s (bands at 10 k-points) and 44 s (bands at 134 k-points) on 16 vCPUs (AMD EPYC).", "Our DFT code, r²SCAN single point with density of states (30 atoms, 75 k-points, 600-point k-mesh for the density of states): 45 s on 16 vCPUs (AMD EPYC).", "Our DFT code, r²SCAN+SOC single point with density of states (30 atoms, 75 k-points, 600-point k-mesh for the density of states): 1.8 min on 16 vCPUs (AMD EPYC).", "Our DFT code, r²SCAN+SOC single point with band energies (30 atoms, 75 k-points, bands at 8 k-points): 38 s on 16 vCPUs (AMD EPYC).", "Together these used 95 vCPU-minutes."]}}